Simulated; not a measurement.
{"formula": "C8H10N4OS2", "space_group": "P2_1", "property": "orbital make-up of the electronic states", "method": {"name": "r²SCAN+rVV10, with Löwdin's projections of the states", "program": "our DFT code", "known_error": "In our tests on 61 crystals, our DFT code and VASP agreed within 0.05 eV on a centre and 1 point on a share nine times in ten, but another choice of orbitals often changes a share by 10 to 60% of itself, and typically moves a centre by 0.1 eV, or by 0.3 for an early metal's d and 0.7 for a metal's p."}, "notes": ["Our DFT code projects the states on free atoms' orbitals, made orthogonal by Löwdin's method, and our own script averages over energy, so counts and shares are approximate.", "A shell's centre is the mean energy of the middle 80% of its filled states, over all its element's atoms, and its marks are the means around their 10% and 90% points. Its count includes its share of the bonds, so a formally empty shell has one too.", "Energies are from the valence-band top, and states are counted down to −12 eV. A shell may have gaps between its marks, so its centre is a mean and needn't be a level. Weight in a distant band can pull a mark far out, and the centre too.", "The shares of the highest filled and the lowest empty state are means over any states that are degenerate with them. Those within 0.3 eV can differ, since a flatter band nearby can outweigh that state.", "The rest of the states lies in shells that aren't named, such as most elements' outer s, or in no orbital, as between the atoms."], "caution": "Some of these results are doubtful; see the notes after them.", "values": {"filled_shells": {"C 2p": {"electrons_per_atom": 2.5, "centre_eV": -5.98, "lower_mark_eV": -9.3, "upper_mark_eV": -2.7}, "H 1s": {"electrons_per_atom": 0.6, "centre_eV": -6.43, "lower_mark_eV": -10.7, "upper_mark_eV": -3.4}, "O 2p": {"electrons_per_atom": 4.6, "centre_eV": -4.19, "lower_mark_eV": -7.7, "upper_mark_eV": -2.0}, "N 2p": {"electrons_per_atom": 3.2, "centre_eV": -5.5, "lower_mark_eV": -10.6, "upper_mark_eV": -1.6}, "S 3p": {"electrons_per_atom": 4.1, "centre_eV": -2.37, "lower_mark_eV": -6.4, "upper_mark_eV": -0.3}}, "shares_within_0.3_eV_of_the_valence_band_top_percent": {"S 3p": 89, "N 2p": 4, "C 2p": 3, "H 1s": 1, "the rest": 2}, "shares_within_0.3_eV_of_the_conduction_band_bottom_percent": {"C 2p": 46, "N 2p": 42, "O 2p": 7, "S 3p": 1, "the rest": 3}, "shares_of_the_highest_filled_state_percent": {"S 3p": 93, "C 2p": 2, "N 2p": 2, "H 1s": 1, "the rest": 2}, "shares_of_the_lowest_empty_state_percent": {"C 2p": 49, "N 2p": 39, "O 2p": 7, "S 3p": 1, "the rest": 3}}, "structure": {"cell": {"a": 3.837, "b": 6.358, "c": 20.817, "beta": 92.53}, "sites": [["C", "2a", 0.0474, 0, 0.3065], ["C", "2a", 0.0836, 0.8593, 0.4182], ["C", "2a", 0.085, 0.5583, 0.8564], ["C", "2a", 0.1637, 0.8364, 0.354], ["C", "2a", 0.2375, 0.3247, 0.2102], ["C", "2a", 0.317, 0.5376, 0.4393], ["C", "2a", 0.4097, 0.5188, 0.3756], ["C", "2a", 0.4377, 0.2652, 0.9334], ["H", "2a", 0.0413, 0.5014, 0.5652], ["H", "2a", 0.0382, 0.4341, 0.2252], ["H", "2a", 0.3249, 0.8494, 0.2366], ["H", "2a", 0.2428, 0.2556, 0.9698], ["H", "2a", 0.3454, 0.3801, 0.1657], ["H", "2a", 0.4418, 0.3099, 0.2478], ["H", "2a", 0.3856, 0.8963, 0.0564], ["H", "2a", 0.3759, 0.4116, 0.4732], ["H", "2a", 0.4509, 0.8818, 0.6406], ["H", "2a", 0.4189, 0.6173, 0.0684], ["O", "2a", 0.1336, 0.6497, 0.6787], ["N", "2a", 0.0899, 0.1155, 0.199], ["N", "2a", 0.1514, 0.9658, 0.2461], ["N", "2a", 0.1598, 0.7085, 0.4612], ["N", "2a", 0.3337, 0.6688, 0.3327], ["S", "2a", 0.1457, 0.7204, 0.9178], ["S", "2a", 0.2312, 0.2945, 0.8549]], "relaxed_in": "r²SCAN+rVV10", "starting_structure": "a measured one from the Crystallography Open Database"}, "ground_state": {"method": "r²SCAN+rVV10", "program": "our DFT code", "energy_above_hull_meV_per_atom": 255, "magnetic_order": "none"}, "notes_on_the_results": {"notes": ["What a shell has below the lowest energy that is counted, as in the 2s bands of N, O and F, is left out, so its count can be short. That limit may run through a band here, so the marks and centres of H 1s and N 2p may depend on it.", "The remaining notes are on the crystal's structure and ground state.", "Its volume ends 7% smaller and its cell's a ends 6% shorter than in the measured structure from which it began. The calculation leaves out thermal and zero-point expansion.", "In our tests on crystals of molecules, so narrow a gap in r²SCAN+rVV10 was typically 25 to 40% narrower than HSE06's, which may itself be too narrow."]}, "run_times": {"this_property": ["Our DFT code, r²SCAN+rVV10 single point with density of states (50 atoms, 84 k-points, 405-point k-mesh for the density of states): 3.0 min on 16 vCPUs (AMD EPYC)."]}}